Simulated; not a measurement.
{"material": "amorphous Sn₇₁In₂₉ oxide", "nominal_atomic_percent": {"In": 10.16, "O": 64.97, "Sn": 24.87}, "how_its_cells_were_made": "The learned potential PET-MAD-S 1.6 cooled 6 melts of about 99 atoms (starting temperature 3400 to 4300 K) at 75 to 95 K/ps, with its pressure corrected to DFT's, to 45% of their starting temperature, and then to 300 K in a few ps. VASP, in r²SCAN+rVV10 without spin, then relaxed each glass's atoms and volume at 0 K. Springs kept the hot anions from pairing. So fast a quench leaves more disorder than a real glass has, and the composition may really crystallise or unmix.", "cell": "Number 2 of 6. One cell's values scatter about the glass's.", "atoms_in_the_cell": {"In": 10, "O": 65, "Sn": 25}, "structure": {"method": "A learned potential's quench, last relaxed in r²SCAN+rVV10 by our DFT code.", "cubic_cell_side_angstrom": 10.916, "positions_angstrom": {"In": [[8.15, 3.9, 6.68], [5.56, 1.84, 10.36], [2.74, 3.93, 10.2], [4.93, 4.38, 7.48], [1.58, 4.02, 5.12], [1.4, 7.51, 3.0], [10.85, 3.67, 8.34], [9.81, 10.13, 4.1], [10.73, 5.85, 0.32], [9.9, 6.52, 5.96]], "O": [[9.61, 4.64, 5.2], [7.18, 6.5, 2.03], [0.66, 4.26, 10.14], [9.41, 5.32, 7.86], [1.68, 6.61, 1.08], [0.58, 9.37, 10.2], [5.13, 4.02, 0.54], [2.48, 1.05, 2.41], [8.28, 7.54, 7.0], [9.27, 10.29, 8.23], [6.61, 4.0, 5.18], [1.78, 5.95, 4.33], [8.8, 5.37, 10.57], [7.54, 4.06, 2.67], [3.12, 10.02, 10.46], [2.66, 10.58, 5.09], [3.4, 1.95, 10.34], [3.3, 5.06, 8.64], [3.01, 3.38, 3.73], [7.4, 2.66, 0.18], [4.75, 5.54, 3.19], [5.52, 9.67, 6.45], [6.52, 0.24, 9.04], [10.53, 8.12, 3.96], [5.05, 1.36, 5.4], [6.38, 6.09, 10.31], [1.08, 7.11, 9.28], [10.72, 0.29, 5.73], [3.32, 8.01, 3.85], [4.72, 8.7, 1.44], [10.24, 8.02, 1.17], [0.4, 7.69, 6.84], [5.34, 0.32, 0.88], [10.33, 0.4, 2.43], [2.19, 2.12, 5.66], [5.36, 2.54, 8.33], [0.44, 3.07, 3.55], [8.19, 6.9, 4.46], [8.71, 2.21, 4.34], [3.75, 7.36, 9.96], [10.02, 5.61, 2.4], [3.64, 4.67, 5.96], [1.75, 9.3, 1.7], [9.39, 2.47, 7.53], [9.89, 2.89, 1.45], [9.16, 8.01, 9.5], [7.31, 0.73, 2.74], [5.2, 2.37, 3.02], [3.31, 7.44, 6.58], [6.81, 5.04, 7.83], [0.96, 4.89, 6.94], [0.85, 0.91, 0.23], [8.98, 10.86, 0.08], [6.56, 8.23, 8.89], [7.06, 9.01, 0.42], [7.22, 1.5, 6.44], [1.3, 10.08, 8.03], [3.48, 0.45, 7.79], [6.08, 8.87, 3.99], [2.31, 3.73, 1.28], [1.15, 1.85, 8.26], [8.31, 10.02, 5.54], [5.73, 6.72, 5.4], [8.36, 9.29, 2.71], [4.49, 10.67, 3.28]], "Sn": [[4.25, 9.41, 4.88], [6.4, 9.85, 2.21], [7.83, 9.7, 9.59], [8.98, 7.4, 2.61], [4.12, 3.88, 2.24], [0.97, 2.24, 1.79], [7.05, 8.39, 5.71], [7.92, 6.45, 8.83], [5.5, 7.86, 10.63], [10.72, 10.03, 0.94], [5.44, 0.74, 7.34], [6.7, 2.09, 4.33], [8.53, 1.44, 1.33], [2.16, 0.58, 9.48], [7.17, 4.75, 0.71], [3.73, 6.33, 4.9], [9.53, 3.83, 3.36], [6.66, 5.63, 3.89], [1.66, 0.53, 6.64], [10.73, 8.75, 8.43], [2.06, 6.4, 7.66], [3.47, 1.49, 4.16], [2.15, 8.14, 10.76], [3.54, 10.47, 1.47], [9.01, 0.67, 6.72]]}}, "density": {"method": "The volume that VASP's r²SCAN+rVV10 gave after the learned potential's quench.", "known_error": "It was 4% from the measured density (root mean square) in 45 oxide glasses and dense films.", "g_per_cm3": 6.58}, "thermal_conductivity": {"method": "Calculated by the harmonic theory of Allen and Feldman, in r²SCAN+rVV10 without spin, by our plane-wave PAW DFT code. That relaxed the cell's atoms again at its volume, to 0.003 eV/Å, and found its force constants by perturbation theory, at 500 eV and Γ. They were interpolated to 4×4×4 wavevectors, with the long-ranged forces of the Born charges. A mode's diffusivity sums its couplings to the others by the heat flux, and we gave that sum's delta function a Gaussian's standard deviation of 1.1 meV, which is four spacings of the lower half of the modes. The modes have Bose–Einstein statistics, and the structure is frozen at every temperature. Anharmonicity, the long free paths of sound waves, any electrons' heat and a film's interfaces are left out.", "known_error": "It usually reads low, and it failed its check on films. For about 55 bulk oxide glasses at room temperature, it gave a median 0.8 of the measured value, and 0.65 to 1.1 for eight in ten. About a quarter of those were measured as diffusivities, which we multiplied by our own heat capacities. For 19 oxide and nitride films the median was 0.8 too, but that range was 0.5 to 1.6, and it predicted the changes between one laboratory's films no better than assuming none. In–Zn and In–Ga–Zn oxides read 0.45 to 0.75, and no oxide of Hf or Zr could be checked. Other temperatures are nearly unchecked, and the cold values can be much lower still, as Si₃N₄'s was at 100 K.", "at_300_k_w_per_m_k": 0.779, "along_x_y_and_z_at_300_k_w_per_m_k": [0.798, 0.753, 0.787], "by_temperature_w_per_m_k": {"100 K": 0.424, "150 K": 0.563, "200 K": 0.661, "250 K": 0.73, "300 K": 0.779, "400 K": 0.839, "500 K": 0.872, "600 K": 0.891}}, "dielectric_response": {"method": "Perturbation theory in r²SCAN+rVV10 by our DFT code, on a shifted 2×2×2 mesh, with the ions' part from the harmonic modes at Γ. One soft mode can dominate that part in a cell.", "known_error": "These weren't themselves checked against measurements. In 356 oxide cells both constants were a median 2% above those of a method in VASP, whose static constant erred by about 25% against measured oxides. That one was 1.6 to 1.8 times too high for five of nine films with much La or Zr, and only 0.4 to 0.6 of the four highest measured constants, those of Nb₂O₅, SrTa₂O₆, LaLuO₃ and a bismuth borate.", "electronic_dielectric_constant": 4.3, "static_dielectric_constant": 16.4, "mean_born_charges_e": {"In": 3.34, "O": -2.09, "Sn": 4.08}}, "run_times": ["r²SCAN+rVV10 relaxation, perturbation theory with a field and Allen–Feldman sums in our DFT code (100 atoms): 726 s on 16 vCPUs (AMD EPYC)."]}